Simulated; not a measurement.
{"formula": "Ti2AlSi2", "space_group": "P4/mbm", "property": "electric field gradients and quadrupole couplings", "method": {"name": "r²SCAN", "program": "dft", "known_error": "In our tests on 74 crystals, none a known magnet or with a U, 83 quadrupole couplings lay typically 10% from the measured ones, but small ones can be far off, and in four salts with nearly degenerate d orbitals Fe's Mössbauer splittings were mostly 1.6 to 3 times too large."}, "notes": ["The gradients are for atoms at rest. Vzz is the tensor's principal value of largest size. A coupling is the size of eQVzz/h, for the isotope's tabulated quadrupole moment Q (Stone, IAEA, INDC(NDS)-0833, 2021).", "The gradients are those of the magnetic state, whose order, uneven filling of the orbitals or slight distortion can give a site a gradient or an asymmetry that the structure's symmetry forbids. Where it makes a site's atoms differ, the largest is given. An NQR line leaves out the hyperfine field of that order, which would split it."], "caution": "Some of these results are doubtful; see the notes after them.", "structure": {"cell": {"a": 6.475, "c": 3.538}, "sites": [["Ti", "4g", 0.1687, 0.6687, 0], ["Al", "2b", 0, 0, 0.5], ["Si", "4h", 0.371, 0.871, 0.5]], "relaxed_in": "r²SCAN", "starting_structure": "a calculated one from the Alexandria database"}, "values": {"sites": {"Ti": {"Vzz_1e21_V_per_m2": 2.88, "asymmetry": 0.09, "isotope": "49Ti", "quadrupole_coupling_size_MHz": 17.2, "highest_NQR_line_MHz": 3.69}, "Al": {"Vzz_1e21_V_per_m2": -0.01}, "Si": {"Vzz_1e21_V_per_m2": -2.51, "asymmetry": 0.02}}}, "ground_state": {"method": "r²SCAN", "program": "dft", "energy_above_hull_meV_per_atom": 71, "magnetic_order": "ferromagnetic"}, "notes_on_the_results": {"notes": ["By Löwdin's projections, Al's p orbital along the axis of Vzz holds 0.88 electrons, and the two across it 0.72 each on average. These counts move charge from anions to cations, so they compare only between sites with like neighbours, and to about 0.03 electron. In our tests an imbalance of under 0.2 electron followed the gradient poorly.", "At Ti and Si, a coarser mesh of k-points may change the gradient by up to a quarter, or by 0.04 × 10²¹ V/m² where it is small.", "At Al the asymmetry comes out as 0.00, with Vzz along c, and 27Al's coupling and highest NQR line as 0.029 and 0.009 MHz. Only Vzz is given as a value, and it shows only that the gradient is near zero, since in a metal so small a one may be mostly the k-mesh's noise.", "The remaining notes are on the crystal's structure and ground state.", "DFT often gives a metal weak moments that the real one lacks, so this one's may not be real."]}, "run_times": {"this_property": ["r²SCAN single point with electric field gradients, 2 runs (10 atoms, spin-polarised): 20 s (1,176 k-points) and 52 s (2,592 k-points) on 16 vCPUs (Intel Xeon).", "r²SCAN single point (10 atoms, 576 k-points, spin-polarised): 84 s on 4 vCPUs (Intel Xeon).", "Together these used 25 vCPU-minutes."]}}